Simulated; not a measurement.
{"formula": "AgZn4Ga3", "space_group": "C2/m", "property": "optical response and colour of a metal", "method": {"name": "r²SCAN", "program": "dft", "known_error": "In our tests on 21 metals, its reflectance near 633 nm missed the measured one by 4 percentage points in the median, but by 19 to 28 in copper, TiN and AuAl₂, and in an earlier test by 38 in VN."}, "notes": ["The spectrum is that of independent particles, without local fields or spin–orbit coupling. The free electrons' damping isn't calculated, but taken as 0.1 eV. The transitions between bands are smeared by 0.1 eV, and their lifetimes, which would smooth peaks and dips, are left out.", "A reflectance is a flat surface's at normal incidence, and the colour is that of its mirror reflection in daylight. They and ε are means over polarisations. The film is free-standing and has that mean ε, and the sunlight is AM1.5G. The sphere is far smaller than the wavelength, and a value for a range is a mean over photon energy.", "The lowest plasmon is taken as the first energy at which ε₁ rises through zero with an ε₂ under 2, or under 5 if that zero is sharp. The strongest peak of energy loss can lie far higher. Over 8 eV ε₁ often grazes zero, so the plasmon can be many eV wide, and another zero could have counted. Its energy hasn't been tested against measurement."], "values": {"unscreened_plasma_energy_of_free_electrons_eV": 8.59, "least_unscreened_plasma_energy_over_polarisations_eV": 7.5, "polarisation_of_plasmon_and_onset": "in the direction in which the crystal conducts best", "lowest_plasmon_eV": 12.65, "interband_onset_eV": null, "reflectance_percent": {"450 nm": 80, "550 nm": 79, "633 nm": 81, "650 nm": 81}, "permittivity_at_633_nm": {"ε1": -31, "ε2": 27}, "interband_ε2": {"0.5 eV": 98, "0.75 eV": 67, "1 eV": 64, "1.25 eV": 51, "1.5 eV": 39, "2 eV": 25, "3 eV": 11, "5 eV": 2.4}, "plasmonic_quality_−ε1/ε2_at_633_nm": 1.2, "colour_CIELAB": {"L*": 92, "a*": 1, "b*": 0, "C*": 1}, "sunlight_absorbed_by_an_opaque_piece_percent": 17, "daylight_through_a_10_nm_film_percent": 12, "width_of_hyperbolic_range_eV": 0.0, "absorption_of_a_small_sphere_in_water_um2_per_um3": {"400 to 700 nm": 6.5, "700 to 1350 nm": 1.6}, "mean_interband_ε2_from_800_to_2500_nm": 61}, "structure": {"cell": {"a": 16.045, "b": 3.937, "c": 4.08, "beta": 92.87}, "sites": [["Ag", "2a", 0, 0, 0], ["Zn", "4i", 0.1284, 0, 0.6255], ["Zn", "4i", 0.2538, 0, 0.273], ["Ga", "2d", 0, 0.5, 0.5], ["Ga", "4i", 0.3702, 0, 0.8743]], "relaxed_in": "r²SCAN", "starting_structure": "a calculated one from the Alexandria database"}, "ground_state": {"method": "r²SCAN", "program": "dft", "energy_above_hull_meV_per_atom": 98, "magnetic_order": "none"}, "notes_on_the_results": {"notes": ["The free electrons' plasma energy is 8.59 eV (9.2 at 25° from c, 8.9 along b and 7.5 at 22° from a). The plasmon is given for light polarised in the direction in which the crystal conducts best. With the transitions between bands, the lowest plasmon lies at 12.65 eV, where that polarisation's ε₁ rises through zero and ε₂, with the free electrons' part, is 0.60.", "For light polarised in the direction in which the crystal conducts best, the ε₂ of the transitions between bands is already over 1 at 0.3 eV, the lowest energy that is looked at, so no onset is given. A clear window, in which it stays under 1 just above the plasmon, is looked for only where the plasmon lies under 5 eV.", "At 633 nm, depending on the polarisation, the reflectance runs from 78 to 83%, a contrast of 5 points.", "The absorption of a small sphere of it in water has no strong, clear peak between 0.5 and 5 eV, but rises to 81 μm² per μm³ by 5 eV. The sphere's plasmon needs ε₁ near −3.5 and a small ε₂."]}, "run_times": {"this_property": ["r²SCAN single point with independent-particle optics (8 atoms, 540 k-points, 270-point k-mesh for the optics, 96 bands, k·p interpolation between the k-points): 1.8 min on 4 vCPUs (AMD EPYC)."]}}